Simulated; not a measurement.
{"formula": "Co2ZnGe2", "space_group": "Pmma", "property": "band gap", "method": {"name": "HSE06, without phonons or spin–orbit coupling", "program": "dft", "known_error": "In our tests HSE06 closed several narrow gaps, of up to 0.3 eV, and an optical one of 0.75 eV. A zero can also be false where the real crystal has a lower symmetry."}, "notes": ["The remaining notes are on the crystal's structure and ground state.", "r²SCAN puts the magnetic metals Cr, Fe and Co too low in energy beside many of their compounds, so one that has been made can seem unstable, most of all where that element is among its competing phases.", "r²SCAN can give a metal moments that are too large, or that the real one lacks, and can choose the wrong order."], "structure": {"cell": {"a": 5.01, "b": 3.878, "c": 6.751}, "sites": [["Co", "2a", 0, 0, 0], ["Co", "2e", 0.25, 0, 0.3456], ["Zn", "2d", 0, 0.5, 0.5], ["Ge", "2e", 0.25, 0, 0.7062], ["Ge", "2f", 0.25, 0.5, 0.1107]], "relaxed_in": "r²SCAN", "starting_structure": "a calculated one, made by putting other elements into a structure from the Materials Project or the Crystallography Open Database and relaxing it with the learned potential PET-OMat"}, "values": {"band_gap_eV": 0.0}, "ground_state": {"method": "r²SCAN", "program": "dft", "energy_above_hull_meV_per_atom": 67, "band_gap_eV": 0.0, "magnetic_order": "antiferromagnetic"}, "run_times": {"this_property": ["HSE06 single point with band energies (20 atoms, 64 k-points, bands at 6 k-points, spin-polarised): 2.3 min on 16 vCPUs (AMD EPYC).", "HSE06 single point (20 atoms, 64 k-points, spin-polarised): 92 s on 16 vCPUs (AMD EPYC).", "Together these used 61 vCPU-minutes."]}}